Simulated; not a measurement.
{"formula": "LiMg(NH3)2(BH4)3", "space_group": "P6_3/m", "property": "second-order optical susceptibility", "method": {"name": "the symmetry of the structure as r²SCAN relaxed it, within 0.03 Å", "program": "dft", "known_error": "It is exact for that structure, but the relaxation can lose a weak distortion, and can't find one that the starting structure's symmetry forbids."}, "notes": ["The remaining notes are on the crystal's structure and ground state.", "The gap in r²SCAN is typically 20 to 30% too narrow, by our tests."], "values": {"powder_d_pm_per_V": 0.0, "largest_d_with_pump_and_harmonic_polarised_alike_pm_per_V": 0.0}, "structure": {"cell": {"a": 7.778, "c": 7.845}, "sites": [["Li", "2b", 0, 0, 0], ["Mg", "2c", "1/3", "2/3", 0.25], ["B", "6h", 0.0567, 0.3061, 0.25], ["N", "4f", "1/3", "2/3", 0.5205], ["H", "6h", 0.0313, 0.4496, 0.25], ["H", "6h", 0.1247, 0.7674, 0.25], ["H", "12i", 0.0221, 0.7881, 0.6216], ["H", "12i", 0.227, 0.6921, 0.5698]], "relaxed_in": "r²SCAN", "starting_structure": "a calculated one from the Open Quantum Materials Database"}, "ground_state": {"method": "r²SCAN", "program": "dft", "energy_above_hull_meV_per_atom": 0, "magnetic_order": "none"}, "notes_on_the_results": {"notes": ["It is zero, since the crystal has an inversion centre.", "The remaining notes are on the crystal's structure and ground state.", "The crystal's relaxation began in space group P6_3 with 50 atoms in the primitive cell, and ended within 0.03 Å of the higher symmetry of space group P6_3/m."]}}